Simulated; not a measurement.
{"formula": "Zr5Al2C3", "space_group": "R-3m", "property": "electron–phonon coupling and superconductivity", "method": {"name": "Harmonic phonons and their coupling to the electrons by linear response in r²SCAN, without spin–orbit coupling, and then the isotropic Eliashberg equations, with an assumed μ* of 0.13, the conventional value (arXiv:cond-mat/9604124), which we take at the phonons' root mean square energy", "program": "dft", "known_error": "In our tests on 39 superconductors it gave 0.3 to 5.5 times the measured transition temperature, and typically 1.3 times, on 20 its λ was typically 1.5 times the value inferred from experiment, and a few metals that hardly superconduct, or don't, got transitions of up to 12 K."}, "notes": ["The mesh of phonons stands for a supercell 17 Å wide. The electrons' smearing of 0.4 eV, with which the phonons were calculated, can hide a weak charge-density wave. For the sums over the Fermi surface, the phonons and their coupling were interpolated onto a much denser mesh.", "A transition temperature of zero means that none was found down to 0.1 K."], "caution": "Some of these results are doubtful; see the notes after them.", "values": {"electron_phonon_coupling_lambda": 0.35, "lambda_by_the_element_that_moves": {"Zr": 0.14, "Al": 0.16, "C": 0.04}, "three_lowest_branches_share_of_lambda_percent": 48, "most_strongly_coupled_share_of_the_zone_that_gives_half_of_lambda_percent": 30, "superconducting_temperature_K": 0.0, "superconducting_temperature_at_other_mu_star_K": {"0.10": 0.29, "0.16": 0}, "superconducting_temperature_anisotropic_K": 0.65, "sommerfeld_coefficient_with_phonon_enhancement_mJ_per_K2_per_mol_of_formula_units": 8.5, "states_of_both_spins_at_fermi_level_per_eV_per_atom": 0.27, "plasma_energy_eV": 3.5, "root_mean_square_fermi_speed_1e6_m_per_s": 0.54, "coupling_weighted_logarithmic_mean_phonon_energy_meV": 18, "coupling_weighted_root_mean_square_phonon_energy_meV": 29, "lambda_times_mean_square_phonon_energy_meV2": 290, "phonon_energy_below_which_half_of_lambda_lies_meV": 16, "highest_phonon_energy_meV": 78}, "structure": {"cell": {"a": 3.329, "c": 51.759}, "sites": [["Zr", "3a", 0, 0, 0], ["Zr", "6c", 0, 0, 0.1911], ["Zr", "6c", 0, 0, 0.2831], ["Al", "6c", 0, 0, 0.0964], ["C", "3b", 0, 0, 0.5], ["C", "6c", 0, 0, 0.3607]], "relaxed_in": "r²SCAN", "starting_structure": "a calculated one, made by putting other elements into a structure from the Materials Project or the Crystallography Open Database and relaxing it with the learned potential PET-OMat"}, "ground_state": {"method": "r²SCAN", "program": "dft", "energy_above_hull_meV_per_atom": 30, "magnetic_order": "none"}, "notes_on_the_results": {"notes": ["The anisotropic transition temperature is from equations that let the gap vary over the Fermi surface, and follow the density of states away from the Fermi level. Its large difference from the isotropic one may rest on the coupling between a few states, which the mesh may not resolve.", "With an eighth of the points on the mesh for the Fermi surface, λ comes out within 1%. The full mesh's density of states is within 3% of the converged one. There were 3 runs, in which the phonons' mesh, the k-points and the Fermi surface's mesh stood for supercells of the following widths. At 13, 27 and 80 Å, a calculated phonon was imaginary, at 3.2i meV. At 13, 40 and 80 Å, λ was 0.35. The run at 17, 50 and 100 Å gave this result. Since another run had very soft or imaginary phonons, the crystal may be nearly unstable, and the result is rougher than usual. At q = (0, 0, 1.5) and q = (0.5, 0, 0.5) in the reciprocal axes of the cell that is given, where a distortion would double the primitive cell, the phonons are merely interpolated, so an instability there could be missed.", "A run warned that the anisotropic equations gave gaps of both signs. An assumed μ* can then stand for too little repulsion, so their transition temperature may be too high."]}, "run_times": {"this_property": ["r²SCAN single point, 2 runs (10 atoms): 6 s (64 k-points) and 16 s (625 k-points) on 4 vCPUs (AMD EPYC).", "r²SCAN relaxation (10 atoms, 242 k-points, 3 steps): 7 s on 16 vCPUs (AMD EPYC).", "r²SCAN DFPT electron–phonon coupling with its ground state, Boltzmann resistivity and Eliashberg equations, stopped early after an imaginary phonon (10 atoms, 128 k-points, 16-point q-mesh): 2.8 min on 60 vCPUs (AMD EPYC).", "r²SCAN DFPT electron–phonon coupling with its ground state, Boltzmann resistivity and Eliashberg equations, 2 runs (10 atoms): 49 min (432 k-points, 16-point q-mesh, 3,456-point fine k- and q-mesh) and 2.0 h (675 k-points, 25-point q-mesh, 5,400-point fine k- and q-mesh) on 60 vCPUs (AMD EPYC).", "Together these used 174 vCPU-hours."]}}